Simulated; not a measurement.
{"formula": "Ba3Sc2HfO9", "space_group": "P-3m1", "property": "electric field gradients and quadrupole couplings", "method": {"name": "r²SCAN", "program": "dft", "known_error": "In our tests on 74 crystals, none a known magnet or with a U, 83 quadrupole couplings lay typically 10% from the measured ones, but small ones can be far off, and in four salts with nearly degenerate d orbitals Fe's Mössbauer splittings were mostly 1.6 to 3 times too large."}, "notes": ["The gradients are for atoms at rest. Vzz is the tensor's principal value of largest size. A coupling is the size of eQVzz/h, for the isotope's tabulated quadrupole moment Q (Stone, IAEA, INDC(NDS)-0833, 2021). A site's number counts its element's sites in the structure's order.", "Spin–orbit coupling is left out, which can move the gradients at and beside Hf. In our tests it moved some heavy elements' by next to nothing, and Bi's in Bi₂Se₃ by over half.", "The gradients are those of the magnetic state, whose order, uneven filling of the orbitals or slight distortion can give a site a gradient or an asymmetry that the structure's symmetry forbids. Where it makes a site's atoms differ, the largest is given. An NQR line leaves out the hyperfine field of that order, which would split it.", "The remaining notes are on the crystal's structure and ground state.", "Without a U, r²SCAN can turn an insulating oxide or halide with moments into a metal.", "r²SCAN can give a metal moments that are too large, or that the real one lacks, and can choose the wrong order."], "caution": "Some of these results are doubtful; see the notes after them.", "structure": {"cell": {"a": 5.908, "c": 7.255}, "sites": [["Ba", "1a", 0, 0, 0], ["Ba", "2d", "1/3", "2/3", 0.33], ["Sc", "2d", "1/3", "2/3", 0.8291], ["Hf", "1b", 0, 0, 0.5], ["O", "3e", 0.5, 0, 0], ["O", "6i", 0.1654, 0.8346, 0.6656]], "relaxed_in": "r²SCAN", "starting_structure": "a calculated one from the Alexandria database"}, "values": {"sites": {"Ba1": {"Vzz_1e21_V_per_m2": -0.44, "asymmetry": 0.0, "isotope": "137Ba", "quadrupole_coupling_size_MHz": 2.52, "highest_NQR_line_MHz": 1.26}, "Ba2": {"Vzz_1e21_V_per_m2": 0.3, "asymmetry": 0.0, "isotope": "137Ba", "quadrupole_coupling_size_MHz": 1.71, "highest_NQR_line_MHz": 0.857}, "Sc": {"Vzz_1e21_V_per_m2": 0.01}, "Hf": {"Vzz_1e21_V_per_m2": -1.13, "asymmetry": 0.0, "isotope": "177Hf", "quadrupole_coupling_size_MHz": 91.8, "highest_NQR_line_MHz": 19.7}, "O1": {"Vzz_1e21_V_per_m2": -5.04, "asymmetry": 0.1, "isotope": "17O", "quadrupole_coupling_size_MHz": 3.12, "highest_NQR_line_MHz": 0.934}, "O2": {"Vzz_1e21_V_per_m2": -2.51, "asymmetry": 0.11, "isotope": "17O", "quadrupole_coupling_size_MHz": 1.55, "highest_NQR_line_MHz": 0.464}}}, "ground_state": {"method": "r²SCAN", "program": "dft", "energy_above_hull_meV_per_atom": 65, "magnetic_order": "ferromagnetic"}, "notes_on_the_results": {"notes": ["At Ba1, Ba2, Hf, O1 and O2, a coarser mesh of k-points may change the gradient by up to a quarter, or by 0.04 × 10²¹ V/m² where it is small.", "At Sc the asymmetry comes out as 0.00, with Vzz along c, and 45Sc's coupling and highest NQR line as 0.046 and 0.01 MHz. Only Vzz is given as a value, and it shows only that the gradient is near zero, since in a metal so small a one may be mostly the k-mesh's noise.", "The remaining notes are on the crystal's structure and ground state.", "The ground state's Fermi level lies about 0.4 eV below a gap of about 4.3 eV, with 2 holes between them for every 15 atoms."]}, "run_times": {"this_property": ["r²SCAN single point with electric field gradients, 2 runs (15 atoms, spin-polarised): 22 s (525 k-points) and 47 s (972 k-points) on 16 vCPUs (AMD EPYC)."]}}